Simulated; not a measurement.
{"formula": "TaV2WMo5", "space_group": "Cmc2_1", "property": "electric field gradients and quadrupole couplings", "method": {"name": "r²SCAN", "program": "dft", "known_error": "In our tests on 74 crystals, 83 quadrupole couplings of various elements lay typically 10% from the measured ones, and within 25% four times in five, though small ones can be far off."}, "notes": ["The gradients are for atoms at rest. Vzz is the tensor's principal value of largest size. A coupling is the size of eQVzz/h, for the isotope's tabulated quadrupole moment Q (Stone, IAEA, INDC(NDS)-0833, 2021). A site's number counts its element's sites in the structure's order.", "Spin–orbit coupling is left out, which can move the gradients at and beside Ta and W. In our tests it moved some heavy elements' by next to nothing, and Bi's in Bi₂Se₃ by over half.", "We haven't compared a gradient at W with measurement, so the known error doesn't cover it."], "caution": "Some of these results are doubtful; see the notes after them.", "values": {"sites": {"Ta": {"Vzz_1e21_V_per_m2": -3.86, "asymmetry": 0.87, "isotope": "181Ta", "quadrupole_coupling_size_MHz": 296, "highest_NQR_line_MHz": 58.3}, "V1": {"Vzz_1e21_V_per_m2": 0.7, "asymmetry": 0.06, "Vzz_axis": "along c", "isotope": "51V", "quadrupole_coupling_size_MHz": 0.881, "highest_NQR_line_MHz": 0.189}, "V2": {"Vzz_1e21_V_per_m2": 0.28, "asymmetry": 0.26, "Vzz_axis": "along b", "isotope": "51V", "quadrupole_coupling_size_MHz": 0.35, "highest_NQR_line_MHz": 0.074}, "W": {"Vzz_1e21_V_per_m2": 2.71, "asymmetry": 0.12}, "Mo1": {"Vzz_1e21_V_per_m2": -0.83, "asymmetry": 0.91, "isotope": "95Mo", "quadrupole_coupling_size_MHz": 0.441, "highest_NQR_line_MHz": 0.118}, "Mo2": {"Vzz_1e21_V_per_m2": -0.79, "asymmetry": 0.69, "isotope": "95Mo", "quadrupole_coupling_size_MHz": 0.419, "highest_NQR_line_MHz": 0.117}, "Mo3": {"Vzz_1e21_V_per_m2": -1.21, "asymmetry": 0.2, "isotope": "95Mo", "quadrupole_coupling_size_MHz": 0.642, "highest_NQR_line_MHz": 0.191}, "Mo4": {"Vzz_1e21_V_per_m2": -1.59, "asymmetry": 0.58, "isotope": "95Mo", "quadrupole_coupling_size_MHz": 0.843, "highest_NQR_line_MHz": 0.239}, "Mo5": {"Vzz_1e21_V_per_m2": 0.49, "asymmetry": 0.2, "isotope": "95Mo", "quadrupole_coupling_size_MHz": 0.261, "highest_NQR_line_MHz": 0.078}}}, "structure": {"cell": {"a": 3.13, "b": 13.29, "c": 13.272}, "sites": [["Ta", "4a", 0, 0.0817, 0], ["V", "4a", 0, 0.4141, 0.0012], ["V", "4a", 0, 0.4169, 0.3321], ["W", "4a", 0, 0.2473, 0.5006], ["Mo", "4a", 0, 0.0818, 0.3356], ["Mo", "4a", 0, 0.0836, 0.6682], ["Mo", "4a", 0, 0.2496, 0.835], ["Mo", "4a", 0, 0.251, 0.1683], ["Mo", "4a", 0, 0.4181, 0.6703]], "relaxed_in": "r²SCAN", "starting_structure": "a calculated one from the Alexandria database"}, "ground_state": {"method": "r²SCAN", "program": "dft", "energy_above_hull_meV_per_atom": 49, "magnetic_order": "none"}, "notes_on_the_results": {"notes": ["At V1, a coarser mesh of k-points changes the gradient by 9%.", "At V2, a coarser mesh of k-points changes the gradient by 10%.", "By Löwdin's projections, V1's d orbitals hold 3.92 electrons, and dxy + dx²−y² − (dxz + dyz)/2 − dz² is +0.08, with z along the axis of Vzz; V2's d orbitals hold 3.89 electrons, and dxy + dx²−y² − (dxz + dyz)/2 − dz² is +0.06, with z along the axis of Vzz. These counts move charge from anions to cations, so they compare only between sites with like neighbours, and to about 0.03 electron. A positive imbalance makes Vzz more positive, but uneven p orbitals, which aren't counted, often outweigh it.", "At Ta, W, Mo1, Mo2, Mo3, Mo4 and Mo5, a coarser mesh of k-points may change the gradient by up to a quarter, or by 0.04 × 10²¹ V/m² where it is small.", "Where the asymmetry is near 1, Vzz's sign and axis say little."]}, "run_times": {"this_property": ["r²SCAN single point with electric field gradients, 2 runs (18 atoms): 46 s (324 k-points) and 76 s (768 k-points) on 16 vCPUs (Intel Xeon).", "r²SCAN single point (18 atoms, 324 k-points): 81 s on 16 vCPUs (Intel Xeon).", "Together these used 54 vCPU-minutes."]}}